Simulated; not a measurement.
{"formula": "BaLaRh", "space_group": "R-3m", "property": "optical response and colour of a metal", "method": {"name": "r²SCAN+rVV10", "program": "dft", "known_error": "In our tests on 21 metals, its reflectance near 633 nm missed the measured one by 4 percentage points in the median, but by 19 to 28 in copper, TiN and AuAl₂, and in an earlier test by 38 in VN."}, "notes": ["The spectrum is that of independent particles, without local fields or spin–orbit coupling. The free electrons' damping isn't calculated, but taken as 0.1 eV. The transitions between bands are smeared by 0.1 eV, and their lifetimes, which would smooth peaks and dips, are left out.", "A reflectance is a flat surface's at normal incidence, and the colour is that of its mirror reflection in daylight. They and ε are means over polarisations. The film is free-standing and has that mean ε, and the sunlight is AM1.5G. The sphere is far smaller than the wavelength, and a value for a range is a mean over photon energy. The dip is the lowest clear local minimum from 390 to 750 nm, and its place is only rough.", "Local fields would change ε most for light polarised perpendicular to its layers. r²SCAN+rVV10 misplaces the f levels of La, so the transitions from or to them are unreliable.", "The lowest plasmon is taken as the first energy at which ε₁ rises through zero with an ε₂ under 2, or under 5 if that zero is sharp. The strongest peak of energy loss can lie far higher. Over 8 eV ε₁ often grazes zero, so the plasmon can be many eV wide, and another zero could have counted. Its energy hasn't been tested against measurement."], "structure": {"cell": {"a": 4.255, "c": 42.236}, "sites": [["Ba", "6c", 0, 0, 0.2151], ["La", "6c", 0, 0, 0.3747], ["Rh", "6c", 0, 0, 0.0727]], "relaxed_in": "r²SCAN+rVV10", "starting_structure": "a calculated one from the Alexandria database"}, "values": {"unscreened_plasma_energy_of_free_electrons_eV": 2.3, "least_unscreened_plasma_energy_over_polarisations_eV": 2.11, "polarisation_of_plasmon_and_onset": "across c", "lowest_plasmon_eV": 9.33, "interband_onset_eV": null, "reflectance_percent": {"450 nm": 47, "550 nm": 44, "633 nm": 44, "650 nm": 45}, "permittivity_at_633_nm": {"ε1": 2.1, "ε2": 13}, "dip_in_reflectance": {"wavelength_nm": 600, "reflectance_percent": 43}, "interband_ε2": {"0.5 eV": 50, "0.75 eV": 31, "1 eV": 23, "1.25 eV": 20, "1.5 eV": 15, "2 eV": 13, "3 eV": 12, "5 eV": 3.5}, "colour_CIELAB": {"L*": 72, "a*": 1, "b*": -3, "C*": 4}, "sunlight_absorbed_by_an_opaque_piece_percent": 50, "daylight_through_a_10_nm_film_percent": 33, "width_of_hyperbolic_range_eV": 0.0, "absorption_of_a_small_sphere_in_water_um2_per_um3": {"400 to 700 nm": 18, "700 to 1350 nm": 7.8}, "mean_interband_ε2_from_800_to_2500_nm": 26}, "ground_state": {"method": "r²SCAN+rVV10", "program": "dft", "energy_above_hull_meV_per_atom": 129, "magnetic_order": "none"}, "notes_on_the_results": {"notes": ["The free electrons' plasma energy is 2.30 eV (2.4 across c and 2.1 along c). The plasmon is given for light polarised across c, where the crystal conducts best. That polarisation's ε₁ first rises through zero at 1.03 eV, but with an ε₂ of 23 that is too damped to count as a plasmon. The lowest zero that is sharp, or has little loss, is the plasmon at 9.33 eV.", "Up to 8 eV, the mean ε₂ of the transitions between bands has a local peak of 3.4 at 6.1 eV. For light polarised across c, the ε₂ of the transitions between bands is already over 1 at 0.3 eV, the lowest energy that is looked at, so no onset is given. A clear window, in which it stays under 1 just above the plasmon, is looked for only where the plasmon lies under 5 eV.", "At 633 nm, depending on the polarisation, it reflects 43% across c and 46% along c, a contrast of 3 points.", "The absorption of a small sphere of it in water has no strong, clear peak between 0.5 and 5 eV, but rises to 146 μm² per μm³ by 5 eV. The sphere's plasmon needs ε₁ near −3.5 and a small ε₂.", "From 2.59 eV to 3.05 eV, ε₁ is negative for one polarisation and positive for another, and that is the widest of several such stretches. But to count as hyperbolic it has to be larger in size than ε₂ in both, and no such range is 0.05 eV wide. Within that stretch it comes nearest at 2.83 eV, where ε is −1.7 + 13i across c and 1.6 + 12i along c."]}, "run_times": {"this_property": ["r²SCAN+rVV10 single point with independent-particle optics (6 atoms, 289 k-points, 142 bands, k·p interpolation between the k-points): 74 s on 4 vCPUs (Intel Xeon)."]}}